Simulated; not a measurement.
{"formula": "Yb2CoRuO6", "space_group": "P-1", "property": "band gap", "method": {"name": "HSE06, without phonons or spin–orbit coupling", "program": "dft", "known_error": "In our tests on 44 magnetic insulators of 3d metals, HSE06 missed the measured gap, mostly an edge of absorption, by 0.7 eV on average, and was usually too wide."}, "notes": ["The least direct gap is taken within one spin.", "HSE06 with spin–orbit coupling isn't set up here for magnets.", "Spin–orbit coupling, which is left out, splits a partly filled f shell, and may change this gap markedly.", "An atomic sphere holds only a third to three quarters of a 4d or 5d ion's spin.", "Coordinates of k are in the reciprocal axes of the conventional cell.", "The remaining notes are on the crystal's structure and ground state.", "The crystal's structure is within 0.1 Å of space group C2/m.", "r²SCAN binds trivalent Yb too weakly, by about 0.6 eV for each Yb atom beyond its usual error, and divalent YbCl₂ by 0.4, in our tests against measurement. It also puts Yb's filled 4f levels too high, which narrows the gap of a compound of divalent Yb or closes it.", "The magnetic orders were compared without spin–orbit coupling, which is strong on Ru, and can change which is lowest.", "r²SCAN+U can choose the wrong magnetic order, or give one to a crystal that really has none."], "caution": "Some of these results are doubtful; see the notes after them.", "values": {"band_gap_eV": 1.55, "gap_type": "indirect", "valence_top_at": "zone-boundary point k = (0, 0.5, 0)", "conduction_bottom_at": "zone-boundary point k = (0, 0, 0.5)", "least_direct_gap_eV": 1.8, "least_direct_gap_at": "zone-boundary point k = (0, 0.5, 0)", "band_gap_with_spin_orbit_eV": null, "sizes_of_the_largest_moments_within_atomic_spheres_μB": {"Co": 2.56, "Ru": 1.14, "Yb": 0.98}}, "structure": {"cell": {"a": 5.501, "b": 5.405, "c": 5.476, "alpha": 119.95, "beta": 91.44, "gamma": 119.14}, "sites": [["Yb", "2i", 0.2809, 0.5267, 0.7771], ["Co", "1a", 0, 0, 0], ["Ru", "1f", 0.5, 0, 0.5], ["O", "2i", 0.1441, 0.8813, 0.6152], ["O", "2i", 0.3233, 0.5069, 0.1806], ["O", "2i", 0.3282, 0.0091, 0.1877]], "relaxed_in": "r²SCAN+U (U = 2.3 eV on Co)", "starting_structure": "a calculated one from the Alexandria database"}, "ground_state": {"method": "r²SCAN+U", "program": "dft", "energy_above_hull_meV_per_atom": 77, "band_gap_eV": 0.0, "band_gap_with_spin_orbit_eV": 0.0, "magnetic_order": "ferrimagnetic"}, "notes_on_the_results": {"notes": ["Both edges belong to the minority spin.", "HSE06 can hold up moments and open a false gap in a compound of a 4d or 5d metal that is really a metal, as many ruthenates and molybdates are.", "The structure was relaxed as a metal's, since r²SCAN+U leaves it no gap.", "The remaining notes are on the crystal's structure and ground state.", "Another structure of this formula, one built by analogy with a form of La₂CoRuO₆, in space group P2_1/c, lies 71 meV per atom below the crystal.", "The crystal comes out as a metal with its U, which suits insulators: a U favours moments, and an order of charges or orbitals that would open a gap can be missed."]}, "run_times": {"this_property": ["HSE06 single point with band energies, 2 runs (10 atoms, 5×5×5 k-mesh, spin-polarised): 11 min (bands at 7 k-points) and 21 min (bands at 15 k-points) on 16 vCPUs."]}}